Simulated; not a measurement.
{"formula": "BiSbSeBr", "space_group": "R-3m", "property": "band gap", "method": {"name": "HSE06, without phonons or spin–orbit coupling, but for the values that name the coupling", "program": "dft", "known_error": "In our tests on 56 compounds of Tl, Pb or Bi, HSE06 without spin–orbit coupling missed the measured gap by 0.5 eV on average, and was usually too wide."}, "notes": ["HSE06's band edges were sought on its k-mesh, at points where the ground state's bands lie at or near their edges, and where its own levels pointed to a narrower gap. So a place that symmetry doesn't fix is usually taken from those bands, and is only rough.", "The change that spin–orbit coupling makes to the gap is from HSE06 made self-consistent with it.", "In our tests on 16 gaps under 4 eV, HSE06 with the coupling was 0.2 eV narrower than measured on average, and it can be 1 eV narrower in an ionic crystal.", "Coordinates of k are in the reciprocal axes of the conventional cell."], "caution": "Some of these results are doubtful; see the notes after them.", "structure": {"cell": {"a": 4.136, "c": 52.639}, "sites": [["Bi", "6c", 0, 0, 0.0565], ["Sb", "6c", 0, 0, 0.1818], ["Se", "6c", 0, 0, 0.3061], ["Br", "6c", 0, 0, 0.4263]], "relaxed_in": "r²SCAN+rVV10", "starting_structure": "a calculated one, made by putting other elements into a structure from the Materials Project or the Crystallography Open Database and relaxing it with the learned potential PET-OMat"}, "values": {"band_gap_eV": 0.47, "gap_type": "indirect", "valence_top_at": "near k = (0.09, 0.09, 1.49)", "conduction_bottom_at": "zone-boundary point k = (0, 0, 1.5)", "least_direct_gap_eV": 0.53, "least_direct_gap_at": "zone-boundary point k = (0, 0, 1.5)", "band_gap_with_spin_orbit_eV": 0.0}, "ground_state": {"method": "r²SCAN+rVV10", "program": "dft", "energy_above_hull_meV_per_atom": 24, "band_gap_eV": 0.33, "band_gap_with_spin_orbit_eV": 0.0, "magnetic_order": "none"}, "notes_on_the_results": {"notes": ["At their nearest, the two edges' k-points lie 0.27 Å⁻¹ apart.", "With the coupling, any gap is under 0.05 eV.", "The remaining notes are on the crystal's structure and ground state.", "Spin–orbit coupling takes the ground state's density of states at the Fermi level from 0.00 to 0.13 per eV per atom."]}, "run_times": {"this_property": ["HSE06 single point with band energies, 2 runs (8 atoms, bands at 4 k-points): 34 s (64 k-points) and 48 s (100 k-points) on 16 vCPUs (AMD EPYC).", "HSE06+SOC single point with band energies (8 atoms, 64 k-points, bands at 2 k-points): 4.1 min on 32 vCPUs (AMD EPYC).", "Together these used 2.6 vCPU-hours."]}}